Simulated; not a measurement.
{"fragment": "CH3C(C)O", "formula": "C3H3O", "face": "Ru(0001)", "about": "Part of a network of reactions for the thermal atomic layer deposition of Ru on itself. The slab was cut from the crystal at rev-vdW-DF2's lattice (a = 2.711, c = 4.276 Å), and is 6.4 Å thick, with its lowest 50% of atoms held. In rev-vdW-DF2's tests of this slab with Cl, CO and an adatom, a finer k-mesh than the energies' moved an energy of adsorption by up to 0.01 eV (0.5%), a wider cell (where the site was the same) by 0.01 eV (0.6%), and more held layers by 0.07 eV (3.3%), where the percentages are of those energies' mean size.", "method": "Plane-wave PAW DFT. rev-vdW-DF2 made the structures and vibrations, from starts that learned potentials proposed, and r²SCAN+rVV10, optB88-vdW and RPBE are single points on those structures. optB88-vdW is close kin to rev-vdW-DF2, so their agreement shows little, and RPBE has no dispersion, so it binds large fragments too weakly. A star marks what is adsorbed. Each fragment is alone in its cell on a clean face, where a film that grows is crowded and rough. Energies are electronic, with no zero-point energy unless they say so. The slab is Ru64, with its lowest 32 atoms held, in a cell of 1.02 nm² by 25 Å, with a dipole correction. Its k-mesh is 2×2 shifted for structures and 3×3 shifted for energies, which are extrapolated from a Gaussian smearing of 0.2 eV. Each energy had a search for lower electronic states. rev-vdW-DF2's also tested for a magnet, and the other methods have spin only where it found one. Free molecules and solids were relaxed in rev-vdW-DF2 too, in cells and meshes of their own, and each method has one cutoff for them and the slab. Atoms count as bonded within 1.22 times the sum of their covalent radii plus 0.1 Å, and hollows of different stacking aren't told apart. Wavenumbers are with the slab held still, so by the reduced mass the stretch of a bond to one of its atoms is too low, by up to about half where that atom is much the lighter.", "search": "The learned potential PET-MAD relaxed 112 starts, which were made by docking it at random sites. It then tried 64 changes to the lowest. Another learned potential relaxed 144 more starts. DFT relaxed 5 of the proposed structures.", "known_errors": ["Against 9 binding energies of H, O and small molecules on Ru, Rh and Ir, derived from measurements, the mean absolute error was 0.33 eV (29% of the mean size) in rev-vdW-DF2, 0.49 (43%) in r²SCAN+rVV10, 0.33 (29%) in optB88-vdW and 0.29 (25%) in RPBE. In rev-vdW-DF2, all of them were too strong. RPBE's error is mostly that of NH₃ and two alkanes, which it binds too weakly or not at all. In rev-vdW-DF2, 7 differences between them of over 0.2 eV (0.61 on average) were 25% off, and 100% had the right sign. So rev-vdW-DF2 missed our pass mark (0.2 eV and 25%, with differences under 50% off and 85% right in sign). Trends between faces are barely tested. No measured case had a halogen, a precursor or a large ligand, or was on Mo or a compound.", "A random 75 early fragments were searched again, about three times as hard and from another seed. In rev-vdW-DF2 that found a state over 0.1 eV lower (3% of a mean formation energy) in 6 of them, by at most 0.8 eV. The larger ones among them had had about 50 to 65 starts on PET-MAD, where later ones have 112."], "first_starts_that_became_something_else_on_PET-MAD": {"cyclo[C(CH3)CO]*": 2}, "formation_energy_eV": {"reaction": "3 CH4(g) + H2O(g) → CH3C(C)O* + 5.5 H2(g)", "rev-vdW-DF2": 2.58, "r²SCAN+rVV10": 2.86, "optB88-vdW": 2.57, "RPBE": 3.88, "range": "1.31 eV, 44% of their mean size (0.29 eV without RPBE)", "signs": "agree"}, "in_rev-vdW-DF2": {"bonded": "C to 3 Ru; C to 1 Ru; O to 1 Ru", "bonds_to_the_slab_Å": {"C1–Ru(s)": [2.0, 2.03, 2.07], "C2–Ru(s)": [2.34], "O7–Ru(s)": [2.1]}, "own_bonds_Å": {"C1–C2": 1.45, "C2–C3": 1.5, "C3–H4": 1.1, "C3–H5": 1.1, "C3–H6": 1.1, "C2–O7": 1.33}, "bader_charge_e": -0.82, "bader_charges_e": {"C1": -0.55, "C2": 0.61, "C3": 0.03, "H4": 0.04, "H5": 0.03, "H6": 0.03, "O7": -1.02}, "work_function_eV": {"clean": 5.3, "with_it": 4.96}, "d_band_centre_of_the_bonded_atoms_when_clean_eV": -1.46, "largest_move_of_a_slab_atom_Å": 0.13, "wavenumbers_cm-1": "72 112 160 178 268 283 383 490 539 605 854 956 982 1166 1244 1341 1411 1419 2936 3002 3045", "poses_and_their_eV_above_it_on_the_structures_mesh": [["C to 3 Ru; C to 1 Ru; O to 1 Ru", 0.0], ["C to 3 Ru; C to 1 Ru; O to 1 Ru", 0.02], ["C to 3 Ru; O to 1 Ru", 0.04], ["C to 3 Ru; C to 1 Ru; O to 2 Ru", 0.05], ["C to 3 Ru", 0.24]], "structure_Å": "C1 0.00 0.00 1.23; C2 -0.51 1.00 2.14; C3 0.23 1.42 3.38; H4 -0.20 0.89 4.25; H5 0.12 2.50 3.55; H6 1.30 1.16 3.30; O7 -1.76 1.42 2.04; Ru(s) -1.34 -0.87 0.02; Ru(s) 1.51 -0.80 0.12; Ru(s) 0.14 1.65 -0.01; Ru(s) -2.57 1.55 0.10"}, "run_times": ["a search for a fragment's poses with the learned potential PET-MAD (71 atoms): 419 s on 16 vCPUs (AMD EPYC).", "relaxations with a learned potential, and not DFT (71 atoms): 7 s on one shared H100.", "rev-vdW-DF2 relaxation of a slab, 6 runs (64 to 71 atoms): 29 to 228 s each on 16 vCPUs (AMD EPYC).", "rev-vdW-DF2 single point on a slab, with a search for lower electronic states, 4 runs (64 to 71 atoms): 18 to 465 s each on 16 vCPUs (AMD EPYC).", "r²SCAN+rVV10 single point on a slab, with a search for lower electronic states, 2 runs (64 to 71 atoms): 115 to 226 s each on 16 vCPUs (AMD EPYC).", "optB88-vdW single point on a slab, with a search for lower electronic states, 2 runs (64 to 71 atoms): 35 to 138 s each on 16 vCPUs (AMD EPYC, Intel Xeon).", "RPBE single point on a slab, with a search for lower electronic states, 2 runs (64 to 71 atoms): 31 to 81 s each on 16 vCPUs (AMD EPYC).", "rev-vdW-DF2 force constants of an adsorbate by finite differences in the DFT code, 2 runs (71 atoms): 389 to 490 s each on 16 vCPUs (AMD EPYC)."]}